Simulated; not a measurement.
{"material": "amorphous Al₉₂Zr₈ oxide", "nominal_atomic_percent": {"Al": 36.22, "O": 60.63, "Zr": 3.15}, "how_its_cells_were_made": "The learned potential PET-MAD-S 1.6 cooled 6 melts of about 100 atoms (starting temperature 3000 to 3300 K) at 67 to 72 K/ps, with its pressure corrected to DFT's, to 45% of their starting temperature, and then to 300 K in a few ps. VASP, in r²SCAN+rVV10 without spin, then relaxed each glass's atoms and volume at 0 K. Springs kept the hot anions from pairing. So fast a quench leaves more disorder than a real glass has, and the composition may really crystallise or unmix.", "cells": 6, "density": {"method": "The volume that VASP's r²SCAN+rVV10 gave after the learned potential's quench.", "known_error": "It was 4% from the measured density (root mean square) in 45 oxide glasses and dense films.", "g_per_cm3": 3.44}, "thermal_conductivity": {"method": "Calculated by the harmonic theory of Allen and Feldman, in r²SCAN+rVV10 without spin, by our plane-wave PAW DFT code. That relaxed each cell's atoms again at its volume, to 0.003 eV/Å, and found its force constants by perturbation theory, at 500 eV and Γ. They were interpolated to 4×4×4 wavevectors, with the long-ranged forces of the Born charges. A mode's diffusivity sums its couplings to the others by the heat flux, and we gave that sum's delta function a Gaussian's standard deviation of 1.5 to 1.6 meV, which is four spacings of the lower half of the modes. The modes have Bose–Einstein statistics, and the structure is frozen at every temperature. Anharmonicity, the long free paths of sound waves, any electrons' heat and a film's interfaces are left out.", "known_error": "It usually reads low, and it failed its check on films. For about 55 bulk oxide glasses at room temperature, it gave a median 0.8 of the measured value, and 0.65 to 1.1 for eight in ten. About a quarter of those were measured as diffusivities, which we multiplied by our own heat capacities. For 19 oxide and nitride films the median was 0.8 too, but that range was 0.5 to 1.6, and it predicted the changes between one laboratory's films no better than assuming none. In–Zn and In–Ga–Zn oxides read 0.45 to 0.75, and no oxide of Hf or Zr could be checked. Other temperatures are nearly unchecked, and the cold values can be much lower still, as Si₃N₄'s was at 100 K.", "numerical_tests": "In tests on three to fourteen oxide cells each, other k-points, a higher cutoff or HSE06 moved the value at 300 K by under 2%. Twice the atoms moved Al₂O₃'s by 2%, and SiO₂'s by −1 ± 8%. VASP's force constants, with our own sum, agreed within 3% in two cells.", "cautions": ["Some of these results are doubtful; see the notes after them."], "at_300_k_w_per_m_k": 1.46, "its_standard_error_over_the_cells": 0.01, "by_cell_at_300_k_w_per_m_k": {"1": 1.43, "2": 1.44, "3": 1.5, "4": 1.45, "5": 1.49, "6": 1.42}, "thermal_diffusivity_at_300_k_mm2_per_s": 0.584, "by_temperature_w_per_m_k": {"100 K": 0.535, "150 K": 0.864, "200 K": 1.12, "250 K": 1.31, "300 K": 1.46, "400 K": 1.64, "500 K": 1.74, "600 K": 1.81}, "notes_on_the_results": {"cautions": ["In cells 3 and 5, halving or doubling the Gaussian changes the value at 100 K by 11 to 12%."]}}, "minimum_thermal_conductivity": {"method": "Cahill and Pohl's formula, for comparison, with the speeds of sound from Voigt's averages of VASP's r²SCAN+rVV10 elastic constants. For those a learned potential proposed how the ions follow a strain.", "known_error": "For about 75 oxides and nitrides, the value at 300 K was a median 1.0 times the measured one, and 0.7 to 1.6 for eight in ten. Such cells' Young's moduli average about a fifth under the measured ones, so the speeds are probably a tenth low.", "longitudinal_and_transverse_speeds_km_per_s": [7.7, 4.23], "at_300_k_w_per_m_k": 1.4, "at_high_temperature_w_per_m_k": 1.8}, "thermodynamics": {"method": "Our harmonic sums over the same r²SCAN+rVV10 modes of our DFT code, at constant volume.", "known_error": "They weren't checked against measurements. They leave out anharmonicity, expansion, the glass transition and the configurational entropy.", "heat_capacity_j_per_g_k": {"100 K": 0.206, "150 K": 0.368, "200 K": 0.513, "250 K": 0.632, "300 K": 0.726, "400 K": 0.855, "500 K": 0.933, "600 K": 0.982}, "vibrational_entropy_at_300_k_j_per_k_and_mole_of_atoms": 13.4, "zero_point_energy_mev_per_atom": 89.3}, "vibrations": {"method": "Our sums over the same harmonic r²SCAN+rVV10 modes and Allen–Feldman diffusivities of our DFT code, with the cells pooled. A participation ratio is 1 where all atoms share a mode's energy equally.", "known_error": "They weren't checked against measurements. In four cells of various glasses, VASP's wavenumbers agreed within about 5 cm⁻¹ (root mean square). So small a cell describes the lowest band poorly, and overstates a localised mode's participation ratio.", "columns": ["per cent of the modes", "their mean diffusivity in mm²/s", "per cent of the conductivity at 300 K", "their mean participation ratio at Γ", "per cent of the infrared intensity at Γ, by the Born charges of every cell"], "by_wavenumber_per_cm": {"0 to 100": [2.5, 1.278, 8.2, 0.24, 0.7], "100 to 200": [10.4, 0.74, 19.3, 0.42, 2.5], "200 to 300": [14.5, 0.662, 22.4, 0.49, 5.3], "300 to 400": [14.7, 0.623, 19.2, 0.5, 11.0], "400 to 500": [12.9, 0.554, 13.0, 0.49, 13.2], "500 to 600": [12.4, 0.45, 8.5, 0.44, 17.3], "600 to 700": [11.2, 0.327, 4.6, 0.38, 20.4], "700 to 800": [10.0, 0.274, 2.7, 0.3, 17.0], "800 to 900": [7.7, 0.279, 1.7, 0.24, 9.2], "900 to 1000": [3.4, 0.24, 0.5, 0.12, 3.0], "1000 to 1100": [0.4, 0.057, 0.0, 0.03, 0.5]}}, "dielectric_response": {"method": "Perturbation theory in r²SCAN+rVV10 by our DFT code, on a shifted 2×2×2 mesh, with the ions' part from the harmonic modes at Γ. One soft mode can dominate that part in a cell, so these are medians over every cell.", "known_error": "These weren't themselves checked against measurements. In 356 oxide cells both constants were a median 2% above those of a method in VASP, whose static constant erred by about 25% against measured oxides. That one was 1.6 to 1.8 times too high for five of nine films with much La or Zr, and only 0.4 to 0.6 of the four highest measured constants, those of Nb₂O₅, SrTa₂O₆, LaLuO₃ and a bismuth borate.", "electronic_dielectric_constant": 2.99, "static_dielectric_constant": 10.5, "mean_born_charges_e": {"Al": 2.81, "O": -1.91, "Zr": 4.48}}, "run_times": ["r²SCAN+rVV10 relaxation, perturbation theory with a field and Allen–Feldman sums in our DFT code, 6 runs (99 to 102 atoms): 318 to 392 s each on 16 vCPUs (AMD EPYC)."]}